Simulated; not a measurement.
{"formula": "AlTaO4", "space_group": "Cmmm", "property": "lattice thermal conductivity", "of": {"temperature_K": 300}, "method": {"name": "harmonic phonons by finite displacements in r²SCAN", "program": "Our DFT code for the forces and phonopy 4.13 for the interpolation, with our own scripts for the force constants and sums", "known_error": "In our tests of r²SCAN, 11 of 136 crystals with a measured structure had an imaginary mode, and in 7 crystals whose lowest mode was at 20i to 73i cm⁻¹, VASP's lay within 9 cm⁻¹ of it."}, "notes": ["Wavevectors q are in the reciprocal axes of the conventional cell.", "The values leave out spin–orbit coupling.", "The remaining notes are on the crystal's structure and ground state.", "The gap in r²SCAN is typically 20 to 30% too narrow, by our tests."], "structure": {"cell": {"a": 6.38, "b": 6.497, "c": 2.987}, "sites": [["Al", "2a", 0, 0, 0], ["Ta", "2c", 0.5, 0, 0.5], ["O", "4h", 0.1917, 0, 0.5], ["O", "4i", 0, 0.2987, 0]], "relaxed_in": "r²SCAN", "starting_structure": "a calculated one from the Alexandria database"}, "values": {"conductivity_W_per_m_K": null}, "ground_state": {"method": "r²SCAN", "program": "our DFT code", "energy_above_hull_meV_per_atom": 57, "magnetic_order": "none"}, "notes_on_the_results": {"notes": ["No conductivity was calculated, since the Boltzmann equation needs every phonon to be real.", "There are imaginary modes at 1 of the 8 wavevectors that were calculated. The lowest calculated mode is 17i cm⁻¹ at q = (1, 0, 1/2). It has 92% of its kinetic energy on Ta, and moves the atoms mostly along b. Ta moves furthest. So the crystal would probably distort at 0 K, unless zero-point motion prevents it. Heat can make such a structure stable, which harmonic phonons can't show.", "The remaining notes are on the crystal's structure and ground state.", "The crystal lies 57 meV per atom above another structure of this formula, a measured one (COD 9004254) in space group Pbcn."]}, "run_times": {"this_property": ["Our DFT code, r²SCAN single point, 9 runs (6 atoms, 432 k-points): 10 to 22 s each on 4 vCPUs (Intel Xeon), summing to 2.4 min.", "Our DFT code, r²SCAN single point, 35 runs: from 5 s (12 atoms, 216 k-points) to 33 s (24 atoms, 108 k-points) on 16 vCPUs, summing to 8.4 min.", "Our DFT code, r²SCAN DFPT permittivity and Born charges with their ground state (6 atoms, 216 k-points, further k-points of its own for the field's response): 13 s on 4 vCPUs (Intel Xeon).", "phonopy, phonon spectrum and thermal properties from given force constants (6 atoms): 3 s on 4 vCPUs (AMD EPYC).", "phonopy, phonon density of states from given force constants (6 atoms): 2 s on 4 vCPUs (AMD EPYC).", "Together these used 2.4 vCPU-hours."]}}